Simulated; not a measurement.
{"material": "amorphous SiO₂/largely crystalline HfO₂ with an oxide layer of 75% Gd and 25% Li", "family": "dipole layers between amorphous silica and largely crystalline hafnia", "design": {"dopant": "Gd", "codopant": "Li", "share": 25}, "added_cations_1e14_per_cm2": {"Gd": 5.44, "Li": 1.81}, "method": "Learned potentials made this structure. NEP89 quenched the two films, and PET-MAD relaxed them, and then, with every mass set to 25 u, melted the middle of the stack at 5000 K, held it at 3200 K for 4.5 ps, cooled it to 1400 K in 9 ps and then to 100 K, and relaxed it. r²SCAN in VASP at 420 eV (PAW, Γ point, dipole correction) then relaxed it for up to 12 steps, towards 0.12 eV/Å. Atoms tagged 0 stayed where the potentials put them, and those tagged 2 moved as one body. A threshold shift is the vacuum step of a blank, which is the same stack with a layer of HfO₂, less this stack's. The learned potential is poor for open 4f shells, so it melted Y in place of Gd, and only the DFT relaxation tells the two apart. There Gd is trivalent, with its 4f electrons held in the core, so their levels are left out of the gap. Our DFT code has no PAW file of Eu, Gd or Yb with 4f in the core, so VASP calculated these cells. The undoped ones are our DFT code's.", "check_against_measurements": "This method missed its check: for six elements, differences between mean shifts were 0.32 V off, where 0.25 was allowed and predicting no change gives 0.44. That supports a large change's direction, and not its size. The other quantities are unchecked. Measured with Gd alone, in other stacks: about −0.35 V from a cap of unknown dose, though +0.11 V without the gate's silicon overlayer (Caraveo-Frescas et al., Applied Physics Letters, 2012). No measured shift was compared for Li.", "limits": "There is no silicon channel, gate metal or fixed charge, and the layer was put at the interface by hand. The potentials have no explicit long-range electrostatics. PET-MAD's energies favour large dipoles more than r²SCAN's do, so it probably exaggerates differences between layers. The slab's free faces can set its gap. The melt's height is fixed by an assumed volume for each oxide, which the added thickness mostly repeats.", "note": "This is one small glass. Its step scatters from glass to glass by 0.6 to 1.2 V, depending on the layer, so only the mean of many is a prediction. A state's shares are of its weight inside VASP's PAW spheres, and another division would give other shares.", "zero_of_the_shifts": "The blank only adds HfO₂ to HfO₂, which should shift nothing, yet its vacuum step lies 0.26 ± 0.05 V from that of the stack with no layer, for an unknown cause. So the zero of these shifts is unsure by about that much, and those from the blank were mostly more negative than the measured ones.", "threshold_shift_of_all_cells_V": {"mean": -0.629, "standard_error": 0.085, "cells": 126, "mean_from_the_stack_with_no_layer": -0.366}, "r2SCAN": {"vacuum_step_hafnia_less_silica_eV": -0.704, "slab_gap_eV": 4.266, "highest_filled_state_shares": {"Si": 0.0, "O": 0.88, "Hf": 0.02, "Gd": 0.09, "Li": 0.0}, "lowest_empty_state_shares": {"Si": 0.0, "O": 0.15, "Hf": 0.84, "Gd": 0.01, "Li": 0.0}, "threshold_shift_V": -0.824, "largest_force_left_eV_per_angstrom": 0.313, "dopants": {"Gd": {"effective_coordination_number": 4.9, "oxygen_bond_angstrom": 2.277, "share_of_its_oxygens_on_Si": 0.46, "share_of_its_oxygens_on_Hf": 0.54}, "Li": {"effective_coordination_number": 3.7, "oxygen_bond_angstrom": 1.986, "share_of_its_oxygens_on_Si": 0.62, "share_of_its_oxygens_on_Hf": 0.62}}, "Si_O_Si_bridges": 40, "oxygens_on_one_Si": 16, "O_O_bonds": 0}, "structure_from_the_learned_potentials": {"cell_angstrom": [10.5, 10.5, 29.0], "elements": "Si O O O O O O O O O Si O Si O O Si Si Si O O O O Si O O O O O Si O O Si O O O Si Si O O O O O O O O Si O Si O O Si Si Si O Si Si Si Si O O Si O O Si O O O Si O O Si O O O Hf Hf Hf O O Hf Hf O O O O Hf O O O Hf O O Hf O O O Hf O O Hf Hf Hf O Hf O O O O Hf O Hf O O O Hf Hf O O O O Hf O Hf O Hf O O O O Hf O O O O O O O Hf O O O O Hf Hf O Gd O O O O Li Gd O Gd Li O O Gd Gd O Gd O", "tags": "101111111000101100001001001001001111110001001000101111111000110011000111211211111111222211121212121221211221222221112122212122121222112111211222111111111111111111", "positions_angstrom": [[6.891, 4.252, 11.576], [1.604, 3.578, 8.753], [8.954, 1.724, 9.704], [0.338, 2.765, 11.146], [0.289, 5.159, 10.336], [8.198, 9.807, 10.104], [6.486, 10.476, 12.282], [6.16, 4.703, 10.184], [5.765, 8.959, 10.438], [5.848, 6.997, 9.116], [1.526, 3.075, 7.22], [8.261, 9.441, 5.489], [0.687, 4.363, 15.989], [1.726, 1.472, 7.155], [10.03, 7.025, 11.785], [9.184, 7.832, 12.96], [8.939, 3.014, 6.135], [4.393, 4.19, 7.162], [9.164, 0.213, 7.612], [5.529, 4.785, 6.104], [4.105, 0.166, 11.13], [5.599, 0.946, 6.318], [9.341, 0.075, 5.994], [1.73, 0.803, 14.103], [7.541, 5.536, 7.673], [2.897, 3.779, 6.556], [1.127, 9.526, 20.089], [0.413, 10.182, 5.732], [8.28, 0.438, 8.932], [1.84, 5.748, 12.736], [4.138, 5.215, 8.395], [7.196, 8.347, 6.121], [0.659, 7.577, 9.45], [7.825, 8.289, 12.185], [0.946, 9.967, 10.653], [9.2, 2.42, 11.126], [1.512, 8.976, 9.543], [6.974, 5.413, 12.666], [1.435, 9.415, 7.972], [3.192, 10.084, 6.084], [8.231, 4.339, 5.432], [8.993, 1.54, 12.452], [5.116, 2.912, 7.858], [6.744, 0.899, 8.647], [8.6, 6.711, 9.681], [7.1, 5.345, 6.114], [7.702, 2.66, 7.159], [7.386, 6.855, 8.617], [2.476, 8.481, 15.401], [7.171, 6.848, 5.433], [1.235, 3.833, 10.268], [4.986, 5.723, 9.705], [4.839, 10.384, 12.596], [8.541, 3.912, 11.313], [4.37, 9.594, 9.874], [10.127, 6.656, 10.213], [7.109, 9.376, 11.241], [1.708, 10.411, 6.716], [7.702, 8.119, 7.65], [9.097, 1.572, 5.343], [0.067, 2.439, 18.573], [4.051, 4.367, 13.183], [4.488, 10.1, 8.313], [6.295, 1.896, 7.456], [3.092, 8.608, 9.855], [10.075, 8.989, 13.585], [5.653, 8.899, 6.139], [4.717, 10.113, 6.704], [10.487, 3.394, 6.646], [2.621, 3.864, 11.09], [3.137, 5.11, 12.068], [4.023, 6.003, 10.991], [4.66, 6.035, 23.656], [4.838, 6.033, 15.78], [4.179, 4.14, 15.216], [6.099, 9.538, 22.13], [0.611, 7.893, 16.099], [9.111, 6.596, 14.02], [4.294, 2.364, 16.054], [7.649, 0.687, 19.524], [2.329, 7.764, 19.501], [8.952, 2.458, 18.932], [6.489, 2.498, 19.952], [3.392, 2.495, 19.639], [2.218, 6.037, 23.605], [0.848, 2.538, 22.125], [9.911, 9.537, 23.656], [4.984, 0.788, 21.838], [1.198, 6.002, 19.964], [4.978, 9.466, 18.361], [8.777, 6.017, 19.242], [10.233, 7.788, 21.842], [4.432, 8.005, 15.149], [4.985, 7.786, 21.843], [6.568, 7.904, 17.951], [10.234, 4.288, 21.84], [7.394, 9.244, 16.163], [2.218, 2.538, 23.598], [6.307, 9.556, 20.036], [8.765, 4.286, 23.233], [6.102, 2.537, 22.135], [7.677, 4.378, 19.489], [9.911, 6.037, 23.656], [7.819, 7.738, 19.543], [5.061, 9.531, 16.2], [4.984, 4.286, 21.842], [2.26, 0.785, 21.643], [0.487, 3.586, 17.47], [0.85, 6.038, 22.13], [2.218, 9.541, 23.603], [3.512, 4.285, 23.231], [7.469, 2.54, 23.612], [7.512, 4.283, 21.649], [3.591, 9.458, 19.832], [2.482, 4.41, 19.556], [5.021, 6.022, 18.276], [7.512, 0.792, 21.65], [0.883, 2.853, 19.94], [7.511, 7.787, 21.648], [4.659, 9.536, 23.654], [3.512, 0.785, 23.228], [6.451, 4.442, 17.948], [6.099, 6.036, 22.132], [7.63, 0.31, 15.135], [3.513, 7.786, 23.232], [7.469, 9.54, 23.603], [6.512, 0.476, 17.912], [2.262, 4.289, 21.644], [0.711, 0.986, 18.244], [8.764, 7.786, 23.232], [9.913, 2.536, 23.653], [10.233, 0.786, 21.838], [6.61, 7.849, 14.968], [1.153, 8.202, 17.918], [4.66, 2.534, 23.657], [2.174, 4.098, 15.434], [4.414, 9.038, 13.385], [2.397, 0.643, 19.511], [7.469, 6.038, 23.605], [8.772, 9.523, 19.28], [6.331, 6.043, 19.978], [2.262, 7.787, 21.648], [0.849, 9.537, 22.128], [8.765, 0.787, 23.233], [9.263, 8.627, 16.442], [0.415, 0.245, 12.64], [3.761, 4.462, 17.863], [6.254, 3.735, 14.883], [3.643, 0.51, 17.872], [3.698, 6.042, 19.817], [4.418, 2.631, 12.195], [3.299, 0.546, 15.426], [10.07, 4.0, 14.863], [7.14, 5.708, 14.751], [10.493, 9.606, 18.584], [6.276, 2.842, 11.984], [4.678, 1.153, 13.583], [10.337, 5.014, 12.976], [6.946, 1.852, 13.861], [3.915, 7.726, 17.938], [4.99, 2.48, 18.117], [0.55, 5.965, 16.261]]}, "structure_after_r2SCAN": {"cell_angstrom": [10.5, 10.5, 29.0], "elements": "Si O O O O O O O O O Si O Si O O Si Si Si O O O O Si O O O O O Si O O Si O O O Si Si O O O O O O O O Si O Si O O Si Si Si O Si Si Si Si O O Si O O Si O O O Si O O Si O O O Hf Hf Hf O O Hf Hf O O O O Hf O O O Hf O O Hf O O O Hf O O Hf Hf Hf O Hf O O O O Hf O Hf O O O Hf Hf O O O O Hf O Hf O Hf O O O O Hf O O O O O O O Hf O O O O Hf Hf O Gd O O O O Li Gd O Gd Li O O Gd Gd O Gd O", "tags": "101111111000101100001001001001001111110001001000101111111000110011000111211211111111222211121212121221211221222221112122212122121222112111211222111111111111111111", "positions_angstrom": [[6.928, 4.296, 11.595], [1.604, 3.578, 8.753], [8.989, 1.712, 9.655], [0.295, 2.817, 11.11], [0.237, 5.194, 10.267], [8.188, 9.815, 10.104], [6.453, 10.626, 12.195], [6.086, 4.879, 10.341], [5.747, 8.963, 10.474], [5.848, 6.997, 9.116], [1.526, 3.075, 7.22], [8.261, 9.441, 5.489], [0.512, 4.667, 15.897], [1.726, 1.472, 7.155], [9.918, 7.042, 11.794], [9.197, 7.905, 13.003], [8.939, 3.014, 6.135], [4.393, 4.19, 7.162], [9.164, 0.213, 7.612], [5.529, 4.785, 6.104], [4.102, 0.296, 10.976], [5.599, 0.946, 6.318], [9.341, 0.075, 5.994], [1.541, 1.141, 13.885], [7.541, 5.536, 7.673], [2.897, 3.779, 6.556], [0.935, 9.827, 19.712], [0.413, 10.182, 5.732], [8.28, 0.438, 8.932], [1.646, 5.864, 12.608], [4.138, 5.215, 8.395], [7.196, 8.347, 6.121], [0.647, 7.614, 9.489], [7.864, 8.47, 12.272], [0.928, 10.024, 10.602], [9.156, 2.499, 11.032], [1.511, 9.0, 9.541], [7.379, 5.211, 12.86], [1.435, 9.415, 7.972], [3.192, 10.084, 6.084], [8.231, 4.339, 5.432], [8.891, 1.738, 12.419], [5.116, 2.912, 7.858], [6.744, 0.899, 8.647], [8.581, 6.744, 9.684], [7.1, 5.345, 6.114], [7.702, 2.66, 7.159], [7.386, 6.855, 8.617], [2.393, 8.671, 15.086], [7.171, 6.848, 5.433], [1.198, 3.884, 10.25], [4.917, 5.8, 9.713], [4.802, 10.538, 12.448], [8.479, 3.967, 11.03], [4.366, 9.607, 9.858], [10.1, 6.69, 10.225], [7.086, 9.451, 11.256], [1.708, 10.411, 6.716], [7.702, 8.119, 7.65], [9.097, 1.572, 5.343], [-0.072, 2.686, 18.291], [3.98, 4.665, 13.115], [4.488, 10.1, 8.313], [6.295, 1.896, 7.456], [3.083, 8.628, 9.861], [10.217, 8.982, 13.64], [5.653, 8.899, 6.139], [4.717, 10.113, 6.704], [10.487, 3.394, 6.646], [2.579, 3.961, 11.082], [2.996, 5.294, 11.997], [3.873, 6.168, 10.902], [4.485, 6.339, 23.282], [4.683, 6.283, 15.644], [3.891, 4.415, 15.133], [5.924, 9.842, 21.756], [0.462, 8.139, 15.714], [9.136, 6.748, 14.125], [3.903, 2.586, 15.778], [7.499, 1.004, 19.184], [2.146, 8.057, 19.117], [8.809, 2.73, 18.544], [6.366, 2.845, 19.584], [3.179, 2.808, 19.243], [2.043, 6.341, 23.231], [0.673, 2.841, 21.75], [9.735, 9.841, 23.282], [4.809, 1.092, 21.464], [1.012, 6.309, 19.597], [4.836, 9.741, 18.069], [8.626, 6.34, 18.926], [10.058, 8.091, 21.468], [4.341, 8.195, 14.926], [4.81, 8.09, 21.469], [6.42, 8.173, 17.667], [10.059, 4.592, 21.466], [7.282, 9.352, 15.936], [2.043, 2.842, 23.224], [6.158, 9.857, 19.693], [8.589, 4.59, 22.859], [5.926, 2.841, 21.761], [7.512, 4.731, 19.152], [9.735, 6.34, 23.282], [7.694, 8.062, 19.222], [4.984, 9.751, 15.92], [4.809, 4.59, 21.468], [2.085, 1.089, 21.269], [0.558, 3.978, 17.435], [0.674, 6.342, 21.756], [2.043, 9.845, 23.229], [3.337, 4.589, 22.857], [7.294, 2.844, 23.238], [7.337, 4.586, 21.275], [3.412, 9.728, 19.51], [2.242, 4.685, 19.145], [4.855, 6.313, 17.916], [7.337, 1.096, 21.275], [0.711, 3.006, 19.686], [7.336, 8.091, 21.274], [4.484, 9.84, 23.28], [3.337, 1.089, 22.854], [6.422, 4.88, 17.518], [5.923, 6.34, 21.758], [7.648, 0.389, 14.908], [3.338, 8.089, 22.858], [7.294, 9.844, 23.229], [6.331, 0.79, 17.615], [2.087, 4.592, 21.27], [0.587, 1.282, 17.832], [8.588, 8.09, 22.858], [9.737, 2.84, 23.279], [10.058, 1.09, 21.464], [6.532, 7.912, 14.809], [1.101, 8.596, 17.497], [4.484, 2.838, 23.283], [1.825, 4.292, 15.039], [4.371, 9.16, 13.16], [2.216, 0.904, 19.176], [7.294, 6.342, 23.231], [8.602, 9.847, 18.93], [6.16, 6.319, 19.63], [2.086, 8.091, 21.274], [0.674, 9.841, 21.754], [8.589, 1.09, 22.859], [9.118, 8.743, 16.3], [0.255, 0.342, 12.532], [3.616, 4.723, 17.427], [5.955, 3.877, 14.958], [3.518, 0.759, 17.593], [3.485, 6.26, 19.398], [4.29, 2.843, 12.168], [3.082, 0.691, 15.205], [9.643, 4.302, 15.076], [7.154, 5.723, 15.028], [10.317, 9.885, 18.133], [6.192, 2.93, 11.942], [4.567, 1.284, 13.443], [10.124, 5.017, 13.005], [6.776, 2.046, 13.882], [3.788, 8.023, 17.628], [4.838, 2.699, 17.772], [0.582, 6.261, 16.138]]}, "run_times": ["melt and quench of 2 cells with the learned potential PET-MAD, 64 runs (162 atoms): 2,185 to 7,418 s each on 4 vCPUs (AMD EPYC, Intel Xeon).", "r²SCAN relaxation in VASP, 126 runs (162 atoms): 1,263 to 5,955 s each on 16 vCPUs (AMD EPYC, Intel Xeon).", "HSE06 single point in VASP, 4 runs (162 atoms): 1,555 to 2,656 s each on 16 vCPUs (AMD EPYC)."]}